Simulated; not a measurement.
{"formula": "K2PbSnS4", "space_group": "Pmn2_1", "property": "electric field gradients and quadrupole couplings", "method": {"name": "r²SCAN+rVV10", "program": "dft", "known_error": "In our tests on 74 crystals, 83 quadrupole couplings of various elements lay typically 10% from the measured ones, and within 25% four times in five, though small ones can be far off."}, "notes": ["The gradients are for atoms at rest. Vzz is the tensor's principal value of largest size. A coupling is the size of eQVzz/h, for the isotope's tabulated quadrupole moment Q (Stone, IAEA, INDC(NDS)-0833, 2021). A site's number counts its element's sites in the structure's order.", "Spin–orbit coupling is left out, which can move the gradients at and beside Pb and Sn. In our tests it moved some heavy elements' by next to nothing, and Bi's in Bi₂Se₃ by over half.", "We haven't compared a gradient at Pb with measurement, so the known error doesn't cover it.", "The remaining notes are on the crystal's structure and ground state.", "The gap in r²SCAN+rVV10 is typically 20 to 30% too narrow, by our tests.", "With spin–orbit coupling a gap in r²SCAN+rVV10 is usually too narrow, so it needn't be nearer the real one than the gap without."], "caution": "Some of these results are doubtful; see the notes after them.", "structure": {"cell": {"a": 9.837, "b": 8.35, "c": 6.303}, "sites": [["K", "4b", 0.2552, 0.1659, 0], ["Pb", "2a", 0, 0.3099, 0.4826], ["Sn", "2a", 0, 0.6453, 0.9379], ["S", "2a", 0, 0.3705, 0.0563], ["S", "2a", 0, 0.6153, 0.5526], ["S", "4b", 0.2039, 0.7913, 0.0095]], "relaxed_in": "r²SCAN+rVV10", "starting_structure": "a calculated one from the Alexandria database"}, "values": {"sites": {"K": {"Vzz_1e21_V_per_m2": 1.4, "asymmetry": 0.13, "Vzz_axis": "at 61° to its shortest bond (to S)", "isotope": "39K", "quadrupole_coupling_size_MHz": 2.04, "highest_NQR_line_MHz": 1.02}, "Pb": {"Vzz_1e21_V_per_m2": -36.1, "asymmetry": 0.48}, "Sn": {"Vzz_1e21_V_per_m2": 6.18, "asymmetry": 0.55}, "S1": {"Vzz_1e21_V_per_m2": 12.8, "asymmetry": 0.89, "isotope": "33S", "quadrupole_coupling_size_MHz": 21.5, "highest_NQR_line_MHz": 12.1}, "S2": {"Vzz_1e21_V_per_m2": -12.1, "asymmetry": 0.71, "isotope": "33S", "quadrupole_coupling_size_MHz": 20.3, "highest_NQR_line_MHz": 11.0}, "S3": {"Vzz_1e21_V_per_m2": 15.1, "asymmetry": 0.23, "isotope": "33S", "quadrupole_coupling_size_MHz": 25.3, "highest_NQR_line_MHz": 12.8}}}, "ground_state": {"method": "r²SCAN+rVV10", "program": "dft", "energy_above_hull_meV_per_atom": 74, "magnetic_order": "none"}, "notes_on_the_results": {"notes": ["Among the atoms of K, Vzz lies along 4 different directions.", "Where the asymmetry is near 1, Vzz's sign and axis say little."]}, "run_times": {"this_property": ["r²SCAN+rVV10 single point with electric field gradients (16 atoms, 72 k-points): 56 s on 4 vCPUs (Intel Xeon)."]}}